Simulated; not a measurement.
{"reaction": "V(CF3)Cl3 → VCl3 + CF3", "what": "Loss of CF3 from trichloro(trifluoromethyl)vanadium as a radical, in the gas", "ligands": {"CF3": "trifluoromethyl"}, "about": "Each species is calculated as one uncharged molecule in vacuum, in its lowest form found, whatever its form in a real solid, liquid or vapour. Molecules are chosen to fill series, and some have never been made.", "series": ["Loss of CF3 from M(CF3)Cl3 as a radical, in the gas", "Loss of X from VCl3X as a radical, in the gas"], "method": {"program": "The DFT code, in Gaussian basis sets, with all electrons and scalar relativity (X2C).", "structures": "Shapes, conformers and spins were searched with the learned potential OrbMol-v2. The lowest few of each spin were then relaxed in PBE0-D3(BJ), which also gave the harmonic vibrations. That used x2c-TZVPPall on C and H, and the energies' basis on other atoms.", "energies": "Single points on those structures, each with a search for lower electronic states, in x2c-TZVPPall (quadruple zeta from K on) with added diffuse functions, and with no counterpoise correction. Open shells are unrestricted, and so is a singlet where that lowers it. Each species has the spin that is lowest in ωB97M-V, which is the main method. ωB97M(2) is a double hybrid. Its second-order term can fail badly for a partly filled d shell, above all in the first row.", "CCSD(T)": "On restricted Hartree–Fock orbitals, in x2c-TZVPPall, plus MP2's change on going to x2c-QZVPPall with added diffuse functions. Hf to Hg instead have cc-pwCVTZ-PP and cc-pwCVQZ-PP, with core potentials. The valence is correlated, with any shells just under it, and the rest is frozen. It isn't extrapolated to a complete basis. Where CCSD(T)'s reference wasn't Hartree–Fock's lowest determinant, both runs of MP2 kept that reference, by maximum overlap. ", "thermal_terms": "An ideal gas at 1 bar, of rigid rotors with PBE0-D3(BJ)'s unscaled harmonic vibrations. The entropy of modes under about 100 cm⁻¹ is damped by Grimme's formula. Only one conformer counts, so entropies and free energies of floppy molecules are rough. All the methods share these terms, and the spin–orbit shift.", "charges_and_bond_orders": "Intrinsic charges and spin populations come from the DFT code's own form of intrinsic atomic orbitals, and bond orders are Wiberg–Mayer indices in similar orbitals.", "spin_orbit_coupling": "Only degenerate radicals' first-order lowering is counted, from their PBE0 orbitals, or for a free atom from the DFT code's built-in PBE atom."}, "check_against_measurements": "On 30 measured transition metals' bond enthalpies (nearly all to F, Cl or methyl, and none of them to Zr or Hf), ωB97M-V is off by a mean of 18 kJ/mol (4.8%), and passes the marks that were set beforehand. Its changes between like molecules are 23% off, and 47 of the 49 clear ones have the right sign. The other methods' mean errors are PBE0-D3(BJ) 3.7%, r²SCAN-D4 6.2%, ωB97M(2) 5.3%, CCSD(T) 3.8% on 25. CCSD(T)'s leaves out 1 case with a free Cu atom or opposed spins, withheld by a rule made after this check showed that such values can be far off.", "check_of_the_search": "Of 139 random reactions that were searched again, with 2.5 times the effort and other random starts, 0 of 263 species and 2 of 32 saddles came out over 4 kJ/mol lower. The largest fall in a barrier was 41 kJ/mol (13%). The reaction enthalpies moved by a mean of 0.1 kJ/mol (0.04%). That leaves out 1 whose repeat hadn't ended.", "doubts": ["Some of these results are doubtful; see the notes after them."], "products_less_reactants": {"enthalpy_at_298_K_kJ_per_mol": {"ωB97M-V": 143.5, "PBE0-D3(BJ)": 138.9, "r²SCAN-D4": 173.3, "ωB97M(2)": 172.3, "CCSD(T)": 163.5}, "agreement": "The 5 values agree on its sign. They span 34 kJ/mol, or 24% of ωB97M-V's.", "its_parts_kJ_per_mol": {"ωB97M-V electronic energy": 148.4, "spin–orbit shift": -0.3, "PBE0-D3(BJ) zero-point energy": -4.3, "heating to 298 K": -0.3}, "PBE0-D3(BJ)_entropy_at_298_K_J_per_mol_K": 173, "ωB97M-V_Gibbs_energy_at_1_bar_kJ_per_mol": {"298 K": 92, "500 K": 55, "700 K": 19}, "D3(BJ)_dispersion's_part_of_PBE0's_value_kJ_per_mol": 10.9}, "the_broken_bond_in_PBE0-D3(BJ)": {"ligand": "CF3", "distances_Å": {"V–C": 2.065}, "bond_order": 0.76, "relaxed_force_constant_N_per_m": 198, "ligand's_intrinsic_charge_e": -0.25, "ligand's_Bader_charge_e": -0.37, "electronic_energy_to_part_the_unrelaxed_fragments_kJ_per_mol": 169, "their_relaxation_afterwards_kJ_per_mol": {"the rest": -13, "the ligand": -12}}, "ceilings_on_the_rate": {"method": "A rough ceiling, as no path was searched: the equilibrium constant, times the rate at which the two products would rejoin if every collision of hard spheres 5 Å across did so, and at most kT/h. A barrier to rejoining, a change of spin or the need to line up makes the real rate lower, perhaps by powers of ten. It's the forward rate alone, in the high-pressure limit, so a small molecule at a reactor's pressure can be far slower, and a surface far faster. The rates aren't checked against measurements, and an error of 10 kJ/mol changes one 8-fold at 300 °C. The methods share their entropies, whose error can be tenfold too, and isn't in the spread.", "200 °C": {"log10_of_the_rate_per_s": {"ωB97M-V": 3.1, "PBE0-D3(BJ)": 3.6, "r²SCAN-D4": -0.2, "ωB97M(2)": -0.1, "CCSD(T)": 0.9}, "spread_across_methods_in_powers_of_ten": 3.8, "in_ωB97M-V": {"set_by": "the products' parting", "ΔH_kJ_per_mol": 141, "log10_of_the_prefactor_of_exp(−ΔH/RT)_per_s": 18.7}}, "300 °C": {"log10_of_the_rate_per_s": {"ωB97M-V": 5.9, "PBE0-D3(BJ)": 6.3, "r²SCAN-D4": 3.2, "ωB97M(2)": 3.3, "CCSD(T)": 4.1}, "spread_across_methods_in_powers_of_ten": 3.1, "in_ωB97M-V": {"set_by": "the products' parting", "ΔH_kJ_per_mol": 139, "log10_of_the_prefactor_of_exp(−ΔH/RT)_per_s": 18.6}}, "400 °C": {"log10_of_the_rate_per_s": {"ωB97M-V": 7.8, "PBE0-D3(BJ)": 8.2, "r²SCAN-D4": 5.5, "ωB97M(2)": 5.6, "CCSD(T)": 6.3}, "spread_across_methods_in_powers_of_ten": 2.7, "in_ωB97M-V": {"set_by": "the products' parting", "ΔH_kJ_per_mol": 138, "log10_of_the_prefactor_of_exp(−ΔH/RT)_per_s": 18.5}}}, "species": [{"species": "V(CF3)Cl3", "name": "trichloro(trifluoromethyl)vanadium", "formula": "CCl3F3V", "spin": "doublet", "⟨S²⟩_in_ωB97M-V": 0.765, "starts_relaxed": {"by the learned potential": 16, "by DFT, until clearly higher": 5}, "in_PBE0-D3(BJ)": {"bonds_to_the_centre": [{"ligand": "CF3", "count": 1, "distances_Å": {"V–C": 2.065}, "bond_order": 0.76, "relaxed_force_constant_N_per_m": 198, "ligand's_intrinsic_charge_e": -0.25}, {"ligand": "Cl", "count": 2, "distances_Å": {"V–Cl": 2.127}, "bond_order": 1.03, "relaxed_force_constant_N_per_m": 246, "ligand's_intrinsic_charge_e": -0.31}, {"ligand": "Cl", "count": 1, "distances_Å": {"V–Cl": 2.108}, "bond_order": 1.08, "relaxed_force_constant_N_per_m": 292, "ligand's_intrinsic_charge_e": -0.27}], "angles_degrees": {"C–V–Cl": [99, 103], "Cl–V–Cl": [111, 119]}, "centre's_charge_e": {"intrinsic": 1.15, "Bader": 1.81}, "centre's_intrinsic_spin_population": 1.09, "dipole_moment_D": 1.45, "highest_filled_level_eV": -8.32, "orbital_gap_eV": 3.57, "zero_point_energy_kJ_per_mol": 46.4, "entropy_at_298_K_J_per_mol_K": 433, "strongest_harmonic_infrared_bands_[cm⁻¹,km/mol]": [[410, 37], [481, 196], [544, 119], [1132, 327], [1146, 516]], "atoms_Å": "V 0.000 0.000 0.000; F 1.008 0.649 2.591; C 0.759 -0.447 1.868; F 1.888 -1.159 1.799; F -0.152 -1.178 2.524; Cl -1.819 1.007 0.449; Cl 1.613 1.121 -0.766; Cl -0.393 -1.919 -0.829"}}, {"species": "VCl3", "name": "vanadium trichloride", "formula": "Cl3V", "spin": "triplet", "⟨S²⟩_in_ωB97M-V": 2.016, "spins_tried": ["singlet", "triplet"], "electronic_energies_of_other_low_spins_over_this_one_kJ_per_mol": {"broken-symmetry singlet (a mixture of spins, with ⟨S²⟩ = 0.93 in ωB97M-V)": {"ωB97M-V": 37.4, "PBE0-D3(BJ)": 37.2, "r²SCAN-D4": 33.5, "ωB97M(2)": 37.1}}, "starts_relaxed": {"by the learned potential": 22, "by DFT, until clearly higher": 10}, "in_PBE0-D3(BJ)": {"bonds_to_the_centre": [{"ligand": "Cl", "count": 1, "distances_Å": {"V–Cl": 2.143}, "bond_order": 0.99, "relaxed_force_constant_N_per_m": 260, "ligand's_intrinsic_charge_e": -0.38}, {"ligand": "Cl", "count": 2, "distances_Å": {"V–Cl": 2.154}, "bond_order": 0.94, "relaxed_force_constant_N_per_m": 244, "ligand's_intrinsic_charge_e": -0.4}], "angles_degrees": {"Cl–V–Cl": [114, 123]}, "centre's_charge_e": {"intrinsic": 1.19, "Bader": 1.69}, "centre's_intrinsic_spin_population": 2.1, "dipole_moment_D": 0.61, "highest_filled_level_eV": -7.94, "orbital_gap_eV": 3.92, "zero_point_energy_kJ_per_mol": 9.8, "entropy_at_298_K_J_per_mol_K": 342, "strongest_harmonic_infrared_bands_[cm⁻¹,km/mol]": [[457, 253], [515, 155]], "atoms_Å": "V 0.000 0.000 0.000; Cl -0.416 1.037 -1.829; Cl -1.446 -0.212 1.583; Cl 1.902 -0.922 0.418"}}, {"species": "CF3", "name": "trifluoromethyl radical", "formula": "CF3", "smiles": "F[C](F)F", "spin": "doublet", "⟨S²⟩_in_ωB97M-V": 0.752}], "notes_on_the_results": {"doubts": ["The DFT code warned of VCl3 in CCSD(T) (reference not lowest), so that method's value is less sure."]}, "run_times": ["search over shapes, conformers and spins, with the learned potential OrbMol-v2, 3 runs (4 to 8 atoms): 13 to 34 s each on 4 vCPUs (AMD EPYC).", "PBE0-D3(BJ) relaxations and vibrations, in the DFT code, 3 runs (4 to 8 atoms): 25 to 2,825 s each on 4 vCPUs (AMD EPYC).", "single points in four functionals, with PBE0's charges and bond orders, in the DFT code, 4 runs (4 to 8 atoms): 10 to 337 s each on 4 vCPUs (AMD EPYC).", "CCSD(T) in a triple-zeta basis, and MP2 in a quadruple-zeta one, in the DFT code (8 atoms): 2,518 s on 16 vCPUs (AMD EPYC).", "CCSD(T) in a triple-zeta basis, and MP2 in a quadruple-zeta one, in the DFT code, 2 runs (4 atoms): 138 to 175 s each on 8 vCPUs (AMD EPYC).", "CCSD(T) in a triple-zeta basis, and MP2 in a quadruple-zeta one, in the DFT code (4 atoms): 17 s on 4 vCPUs (AMD EPYC).", "PBE0-D3(BJ) single points of the two unrelaxed fragments, in the DFT code (4 atoms): 15 s on 4 vCPUs (AMD EPYC)."]}